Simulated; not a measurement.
{"formula": "RbKCoO3", "space_group": "P2_1/m", "property": "magnetocrystalline anisotropy and orbital moments", "method": {"name": "r²SCAN with spin–orbit coupling, in the projected form, by second variation", "program": "dft", "known_error": "Our tests hardly cover such a crystal, and so don't give its error. r²SCAN has no unique form for spins that can tilt. On 60 random magnets with small cells, in the DFT code but with older PAW data and coarser k-meshes, the spin–orbit part in its multicollinear form, which we trust less, differed from the projected form's by a median of 21%, and had the other sign for 6. In the projected form, second variation came within 10% of self-consistent runs for 56 of the 58 of those that had both."}, "notes": ["The anisotropy is for 0 K, and includes the dipolar energy. We haven't tested the orbital moments against measurements.", "An element's sites are numbered as they come in the structure.", "The remaining notes are on the crystal's structure and ground state.", "In our tests on oxides, the gap in r²SCAN with a U missed measured ones by 0.5 eV on average, and was about as often too wide as too narrow.", "r²SCAN+U can choose the wrong magnetic order, or give one to a crystal that really has none."], "caution": "Some of these results are doubtful; see the notes after them.", "values": {"anisotropy_constant_MJ_per_m3": 0.21, "anisotropy_energy_meV_per_magnetic_atom": 0.12, "easy_axis": "b", "hard_axis": "[0.95 0 1]", "direction_is_clear_of_the_known_error": null, "orbital_moments_μB": {"spins along b": {"Co": 0.047, "O1": 0.007}, "spins along [1 0 −0.82]": {"Co": 0.044, "O1": 0.008}}}, "structure": {"cell": {"a": 6.035, "b": 5.337, "c": 6.212, "beta": 109.13}, "sites": [["Rb", "2e", 0.1857, 0.25, 0.0046], ["K", "2e", 0.5123, 0.25, 0.6858], ["Co", "2e", 0.9295, 0.25, 0.4219], ["O", "2e", 0.6967, 0.25, 0.1562], ["O", "4f", 0.1393, 0.0004, 0.3978]], "relaxed_in": "r²SCAN+U (U = 2.3 eV on Co)", "starting_structure": "a calculated one from the Alexandria database"}, "ground_state": {"method": "r²SCAN+U", "program": "dft", "energy_above_hull_meV_per_atom": 39, "magnetic_order": "antiferromagnetic"}, "notes_on_the_results": {"notes": ["In the calculated order, spins are opposed in all of the Co–Co pairs at 2.87 Å. The real crystal's pattern can be another.", "These values may be far off, even in sign, since it is an insulator whose Co has 4 of one spin's d orbitals, and 1 of the other's, over 80% full.", "Spin–orbit coupling is added to the collinear state by second variation. In r²SCAN the spin moments within atomic spheres are Co ±1.96, O1 ±0.50 μB. This calculation leaves out the U, so its moments and gap differ from the ground state's. The magnetic atoms are taken to be those of Co. Without spin–orbit coupling, and on a rough k-mesh, the gap is about 0.9 eV.", "The easiest direction comes out as b. Spins along [1 0 −0.82] cost 0.123 meV per magnetic atom more, and along [0.95 0 1], the hardest, 0.325. The barrier between the first two is K = 0.209 MJ/m³, to within about 0.001 from the k-points and their smearing. In our tests on insulators semilocal functionals have missed by as much as this K, so which direction is easiest is in some doubt.", "In meV per magnetic atom, the energy along [1 0 −0.82] less that along b is made of +0.150 from spin–orbit coupling in second variation and −0.026 from the dipolar fields between the atoms (without a sample's shape). Half the change in each element's spin–orbit energy is Rb −0.008, K −0.002, Co +0.183, O −0.021. That splits what two elements cause together equally between them, and would add up to the first part if second order were exact.", "Orbital moments are means over a site's atoms, projected on orthogonalised (Löwdin) atomic orbitals, in second variation, and positive where parallel to the atom's spin.", "The dipolar part is summed over the spin density of the run without spin–orbit coupling. It leaves out each atom's field on itself, taking an atom to be all the points that lie nearest to it. With touching spheres as the atoms, it would be −0.027 meV per magnetic atom, in place of −0.026.", "In its projected form, r²SCAN sees the spin density only along the direction that is being tested, so a tilt of the spins away from that direction has no exchange field.", "The finest k-mesh has 720 points, with a smearing of 0.05 eV. The directions are compared by their free energies at that smearing. The PAW data and the cutoff, of 594 eV, are the defaults of the DFT code."]}, "run_times": {"this_property": ["r²SCAN single point (12 atoms, 90 k-points, spin-polarised): 41 s on 4 vCPUs (Intel Xeon).", "NumPy and SciPy, dipolar sum over the spin density: 9 s on 4 vCPUs (Intel Xeon).", "r²SCAN single point with force-theorem magnetic anisotropy, continued from the converged state (12 atoms, 90 k-points, 720-point k-mesh for the non-self-consistent bands, spin-polarised): 5.4 min on 4 vCPUs (Intel Xeon).", "Together these used 25 vCPU-minutes."]}}